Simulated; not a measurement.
{"material": "amorphous La₀.₈Hf₀.₂O₁.₆ on InGaP₂", "family": "amorphous insulators on silicon, germanium and other cubic channels", "design": {"channel": "InGaP2", "host": "La", "guest": "Hf", "share": 0.2, "nitrogen": 0}, "what": "one cell of amorphous La₀.₈Hf₀.₂O₁.₆", "formula": "Hf7La28O56", "method": "Quenched from the melt with the learned potential PET-MAD, which also gave the vibrations, and relaxed with its cell in r²SCAN (our DFT code). The gap with vibrations is from one snapshot, so its difference from the gap at rest is noisy. A gap is at Γ. It passes over one filled level for every 20 anions, and up to as many empty ones that are spread over fewer than ten atoms. The optical permittivity is from r²SCAN in VASP.", "check_against_measurements": {"summary": "This method failed its check, against internal photoemission from one group on 12 channels and photoemission from seven groups on silicon. Between channels, a change in the insulator's conduction edge over the channel's valence edge was 0.68 eV off (root mean square), where 0.5 was allowed and predicting no change gives 0.70. A change of insulator was 0.69 eV off for electrons, against 0.64, and 0.87 for holes, against 0.92. Without silica, both were about twice as far off as predicting no change. Against internal photoemission, the conduction edges of insulators other than silica lay 0.5 eV too low on silicon, on average, and 0.5 eV too high on germanium. Barriers for holes were 0.7 eV too high on average, and Al₂O₃'s and HfO₂'s on silicon 0.9 to 2.3 eV too high. Nine of the alloy channels weren't compared, SiGe among them. The channel's gap, which the barrier for electrons subtracts, is unchecked, as are the density, the permittivity and the bonds.", "properties": {}}, "caveats": ["By our own rule, a cell is partly crystallised if its cations' strongest Bragg peak is over half a perfect crystal's. Glassy ones have 0.15 to 0.4 of it, and some lie between.", "The hybrid's gaps of these glasses can miss those of real films by about 2 eV either way. Silica's is 9.9 eV against a measured 8.9 (Afanas'ev and Stesmans, 2000)."], "quench_ps": 13.8, "partly_crystallised": true, "density_g_cm3": 6.792, "optical_permittivity_zz": 4.202, "gap_ev": {"r2scan": 3.885, "hse06": 4.858, "dielectric_dependent_pbe0": 5.494, "dielectric_dependent_pbe0_with_vibrations": 5.104}, "cations": {"Hf": {"anions_around": 5.571, "median_bond_angstrom": 2.068}, "La": {"anions_around": 6.929, "median_bond_angstrom": 2.498}}, "largest_force_left_ev_angstrom": 0.027, "structure_from_learned_potential": {"lattice_angstrom": [[11.392, 0.0, 0.0], [0.0, 11.392, 0.0], [0.0, 0.0, 11.392]], "sites_fractional": [["O", 0.9205, 0.422, 0.5623], ["La", 0.1164, 0.9594, 0.64], ["O", 0.8228, 0.413, 0.8318], ["O", 0.7369, 0.248, 0.6187], ["La", 0.7405, 0.4879, 0.6087], ["La", 0.8494, 0.2496, 0.4406], ["O", 0.6439, 0.7988, 0.5397], ["O", 0.8168, 0.6654, 0.7092], ["Hf", 0.1045, 0.766, 0.3182], ["O", 0.1944, 0.0706, 0.8245], ["La", 0.0815, 0.5395, 0.6552], ["O", 0.789, 0.7952, 0.9709], ["O", 0.5621, 0.962, 0.7083], ["O", 0.9937, 0.5813, 0.9232], ["O", 0.905, 0.9208, 0.6999], ["La", 0.2876, 0.7342, 0.8296], ["La", 0.5061, 0.3278, 0.3482], ["O", 0.0009, 0.1444, 0.563], ["O", 0.3109, 0.3605, 0.3373], ["O", 0.1021, 0.3396, 0.7169], ["O", 0.5328, 0.7992, 0.9551], ["La", 0.9559, 0.7718, 0.8423], ["La", 0.3022, 0.5573, 0.3938], ["O", 0.0388, 0.1115, 0.1275], ["La", 0.9336, 0.5121, 0.3252], ["O", 0.5102, 0.5296, 0.2203], ["La", 0.3824, 0.0828, 0.7316], ["O", 0.7941, 0.9972, 0.4596], ["O", 0.4209, 0.3855, 0.8964], ["La", 0.1473, 0.6093, 0.0649], ["O", 0.6661, 0.768, 0.2127], ["Hf", 0.8206, 0.7603, 0.1382], ["O", 0.4119, 0.7051, 0.4995], ["O", 0.4835, 0.6851, 0.739], ["Hf", 0.4841, 0.8088, 0.6212], ["O", 0.7899, 0.6249, 0.4361], ["O", 0.1377, 0.8027, 0.964], ["Hf", 0.4603, 0.1381, 0.0954], ["O", 0.1779, 0.1421, 0.3392], ["O", 0.5244, 0.4781, 0.4903], ["La", 0.8475, 0.1414, 0.0711], ["O", 0.4814, 0.1293, 0.2826], ["La", 0.4094, 0.4707, 0.6824], ["O", 0.7693, 0.3382, 0.0567], ["O", 0.2417, 0.543, 0.7941], ["O", 0.3445, 0.2744, 0.6857], ["La", 0.152, 0.2901, 0.1957], ["La", 0.9996, 0.0385, 0.3228], ["O", 0.4995, 0.1298, 0.9169], ["O", 0.019, 0.4569, 0.1394], ["O", 0.0428, 0.8701, 0.4516], ["La", 0.666, 0.9831, 0.2917], ["O", 0.7204, 0.402, 0.317], ["O", 0.3826, 0.9725, 0.1089], ["La", 0.1847, 0.0002, 0.0362], ["O", 0.2745, 0.068, 0.5471], ["La", 0.2243, 0.3089, 0.8757], ["O", 0.5973, 0.5074, 0.9969], ["La", 0.6293, 0.3161, 0.8813], ["O", 0.3315, 0.8785, 0.6858], ["O", 0.1065, 0.7516, 0.7065], ["O", 0.6345, 0.0573, 0.0988], ["O", 0.2911, 0.1852, 0.0617], ["La", 0.1814, 0.2609, 0.5206], ["Hf", 0.4206, 0.4679, 0.0493], ["La", 0.6465, 0.6492, 0.8628], ["O", 0.238, 0.4679, 0.5543], ["La", 0.7432, 0.0428, 0.6472], ["O", 0.0909, 0.6202, 0.4235], ["La", 0.4502, 0.7788, 0.1394], ["Hf", 0.6735, 0.4539, 0.154], ["O", 0.3596, 0.6316, 0.0182], ["O", 0.248, 0.6923, 0.2432], ["La", 0.8526, 0.7897, 0.5369], ["O", 0.8135, 0.1499, 0.2678], ["O", 0.9832, 0.7056, 0.2099], ["O", 0.8026, 0.5689, 0.1245], ["O", 0.8567, 0.9216, 0.1923], ["O", 0.1589, 0.9183, 0.2439], ["La", 0.9274, 0.2561, 0.746], ["O", 0.4874, 0.8692, 0.3271], ["O", 0.019, 0.3273, 0.3569], ["O", 0.0037, 0.2955, 0.9494], ["La", 0.5905, 0.6631, 0.3888], ["La", 0.3279, 0.0046, 0.3515], ["Hf", 0.9129, 0.4387, 0.9888], ["O", 0.5233, 0.317, 0.1237], ["O", 0.6034, 0.4694, 0.7528], ["O", 0.2503, 0.4271, 0.0661], ["O", 0.7729, 0.1253, 0.8599], ["La", 0.6326, 0.9661, 0.9189]]}, "structure_after_r2scan": {"lattice_angstrom": [[11.256, -0.132, -0.13], [-0.132, 11.674, 0.019], [-0.13, 0.019, 11.232]], "sites_fractional": [["O", 0.9343, 0.4094, 0.5635], ["La", 0.1138, 0.9598, 0.6449], ["O", 0.831, 0.3935, 0.8196], ["O", 0.7353, 0.2417, 0.6215], ["La", 0.7571, 0.4758, 0.6232], ["La", 0.8421, 0.2462, 0.4395], ["O", 0.6609, 0.8009, 0.5155], ["O", 0.806, 0.6618, 0.7259], ["Hf", 0.0992, 0.7666, 0.3044], ["O", 0.2083, 0.0622, 0.817], ["La", 0.085, 0.5383, 0.6715], ["O", 0.7744, 0.7869, 0.9806], ["O", 0.572, 0.9357, 0.725], ["O", 0.9997, 0.5679, 0.9018], ["O", 0.8996, 0.9228, 0.7154], ["La", 0.3146, 0.7532, 0.8169], ["La", 0.4924, 0.3305, 0.3533], ["O", 0.0018, 0.1455, 0.5654], ["O", 0.2985, 0.3752, 0.3269], ["O", 0.1142, 0.3336, 0.7278], ["O", 0.4987, 0.8015, 0.9451], ["La", 0.9538, 0.7677, 0.8526], ["La", 0.3035, 0.5662, 0.3913], ["O", 0.0317, 0.0938, 0.1217], ["La", 0.9396, 0.5099, 0.3303], ["O", 0.5061, 0.517, 0.219], ["La", 0.4002, 0.0756, 0.6942], ["O", 0.8044, 0.0127, 0.4636], ["O", 0.4261, 0.382, 0.8898], ["La", 0.1566, 0.6017, 0.0451], ["O", 0.6345, 0.7888, 0.222], ["Hf", 0.7998, 0.7628, 0.1531], ["O", 0.4321, 0.7469, 0.4217], ["O", 0.4823, 0.6901, 0.6978], ["Hf", 0.4925, 0.8293, 0.575], ["O", 0.8089, 0.6113, 0.4597], ["O", 0.1522, 0.8001, 0.9561], ["Hf", 0.4655, 0.1363, 0.0993], ["O", 0.1845, 0.1475, 0.3329], ["O", 0.5021, 0.4922, 0.4845], ["La", 0.8425, 0.1464, 0.071], ["O", 0.4804, 0.1377, 0.2855], ["La", 0.4056, 0.4706, 0.684], ["O", 0.7814, 0.3512, 0.0588], ["O", 0.2532, 0.57, 0.7902], ["O", 0.3609, 0.2685, 0.6668], ["La", 0.1463, 0.2879, 0.1864], ["La", 0.9977, 0.0355, 0.3276], ["O", 0.4924, 0.1291, 0.913], ["O", 0.0155, 0.4644, 0.1322], ["O", 0.0374, 0.8658, 0.4427], ["La", 0.6646, 0.9903, 0.3121], ["O", 0.7055, 0.3906, 0.3295], ["O", 0.392, 0.9684, 0.1274], ["La", 0.1874, 0.9912, 0.0421], ["O", 0.2513, 0.0754, 0.5467], ["La", 0.2465, 0.2702, 0.8726], ["O", 0.6067, 0.5102, 0.9983], ["La", 0.6293, 0.3127, 0.8785], ["O", 0.3289, 0.876, 0.6518], ["O", 0.0714, 0.7494, 0.691], ["O", 0.6344, 0.0619, 0.1054], ["O", 0.2902, 0.1737, 0.066], ["La", 0.1742, 0.2686, 0.5177], ["Hf", 0.4235, 0.463, 0.0463], ["La", 0.63, 0.6561, 0.8482], ["O", 0.2345, 0.4743, 0.5541], ["La", 0.7358, 0.0356, 0.6484], ["O", 0.0933, 0.6262, 0.4124], ["La", 0.434, 0.7705, 0.1413], ["Hf", 0.672, 0.448, 0.159], ["O", 0.3686, 0.6219, 0.0168], ["O", 0.2411, 0.6912, 0.2265], ["La", 0.8673, 0.7827, 0.5511], ["O", 0.8093, 0.144, 0.2676], ["O", 0.9752, 0.7108, 0.1921], ["O", 0.7657, 0.5902, 0.2001], ["O", 0.8452, 0.912, 0.2198], ["O", 0.164, 0.9181, 0.2454], ["La", 0.9366, 0.2385, 0.7432], ["O", 0.5013, 0.9924, 0.4985], ["O", 0.0123, 0.3201, 0.3467], ["O", 0.0129, 0.2827, 0.9559], ["La", 0.6164, 0.6386, 0.3834], ["La", 0.3274, 0.0154, 0.3628], ["Hf", 0.9276, 0.4236, 0.9747], ["O", 0.5277, 0.3133, 0.117], ["O", 0.6057, 0.4708, 0.7532], ["O", 0.2524, 0.4166, 0.0522], ["O", 0.7658, 0.1227, 0.8661], ["La", 0.6225, 0.9614, 0.9281]]}, "run_times": ["r²SCAN and HSE06 on the channel's crystal in our DFT code (8 atoms): 85 s on 16 vCPUs (Intel Xeon).", "melt, quench and vibrations of the glass with PET-MAD, 6 runs (91 atoms): 1,328 to 1,493 s each on 4 vCPUs (AMD EPYC).", "r²SCAN relaxation of the glass in our DFT code, 6 runs (91 atoms): 168 to 348 s each on 16 vCPUs (AMD EPYC, Intel Xeon).", "levels of the glass in our DFT code, once with HSE06 and twice with dielectric-dependent PBE0, 6 runs (91 atoms): 283 to 843 s each on 16 vCPUs (AMD EPYC, Intel Xeon).", "melt and quench of the insulator on the channel with PET-MAD, 10 runs (217 atoms): 560 to 1,359 s each on 16 vCPUs (AMD EPYC, Intel Xeon).", "r²SCAN relaxation of the stack in our DFT code, 10 runs (217 atoms): 222 to 505 s each on 16 vCPUs (AMD EPYC, Intel Xeon)."]}